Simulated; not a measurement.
{"property": "capture of carriers at a defect's level", "host": "monoclinic HfO₂", "formula": "HfO2", "space_group": "P2_1/c", "defect": "Sn on a site of Hf", "symbol": "Sn_Hf", "level": "(+1/0)", "series": ["Capture at the levels of Sn_Hf in monoclinic HfO₂", "Capture at the (+1/0) level of Sn_Hf in monoclinic HfO₂, alone and with a neighbouring defect", "Capture at the (+1/0) level of defects on a site of Hf in monoclinic HfO₂", "Capture at the (+1/0) level of Sn on a cation's site, in several hosts"], "method": "Every value is calculated by DFT, and not measured, in our plane-wave PAW DFT code. Each is under its method's name: the screened hybrid HSE06; DD-r²SCAN, which is r²SCAN with a share of 1/ε∞ = 0.22 of unscreened exact exchange; the middle-range hybrid HISS; or plain r²SCAN, whose gap is too narrow. The cell has 144 sites, on r²SCAN's lattice, with one mean-value k-point and smooth cutoffs centred on 510 eV (HSE06 and HISS) and 540 eV (DD-r²SCAN and r²SCAN). Each charge's start came from a search of many sites, shapes and spins in r²SCAN and HSE06, on an earlier build. HSE06 relaxed those starts. To find two states that a downhill path joins, one charge's structure is then given the other charge and relaxed. Each method relaxed both states at those spins, and followed each along the line through the minima, with closed shells kept unpolarised. Lower electronic states were searched for at both minima's structures, and not at the other points. The points take a looser SCF tolerance than the default, which moved a test's energy by under 0.2 meV. Where the carrier leaves its orbital on the defect, the difference of the two curves is extended as a straight line. Levels have Kumagai and Oba's correction (Phys. Rev. B 89, 195205), and count from that method's own band edges. The ions beyond the cell are added, as a second vibration that a point charge displaces, to the relaxation energies, Huang–Rhys factors, light, barriers and cross-sections. Cross-sections follow Alkauskas, Yan and Van de Walle (Phys. Rev. B 90, 075202), on each method's anharmonic curves. All take HSE06's electron–phonon coupling with the bands within 26 meV of the edge, uncorrected for the cell's charge, and a point charge's Sommerfeld factor at HSE06's harmonic mean mass. That analysis is by our own code. There is no spin–orbit coupling, dispersion term, vibrational entropy or narrowing of the gap by vibrations.", "lab_check": {"result": "This kind missed most of the marks that were set before it was compared with measurements. Only its levels passed. The figures are HSE06's, mostly for Si, Ge and GaN, and no gate oxide or silicon nitride was checked.", "levels": "Passed in HSE06 and DD-r²SCAN, and missed in the other two. 55 of 57 were found, and missed by 0.13 eV on average (10% of the gap), and by up to 0.67. DD-r²SCAN's missed by 0.13, HISS's by 0.18 and r²SCAN's by 0.28. Differences within a host missed by 0.14 eV, which is 90% of their mean size, though those over 0.2 eV had the right sign in 93% of pairs. The only three in oxides (Ga₂O₃ and ZnO) were all about 0.4 eV too shallow (34 to 71% of their depth). HSE06's gaps of GaN and AlN are 8% too narrow, and the other hybrids' 5 to 16% too wide. Oxides' gaps may be further off.", "relaxation_energies": "Missed. 20 were too large by 0.17 eV on average (53% of the measured mean), as an offset and not a factor, and the other hybrids' were larger still. In GaN about 0.07 eV of that comes from how the measured ones are defined. Changes within a host were good to 28%, and those over 0.1 eV had the right sign in 96% of pairs. Ten phonon energies were 37% too low, largely as they leave out the ions beyond the cell.", "light": "Missed. All 16 energies were too low, by 0.45 eV on average (17%; DD-r²SCAN's missed by 12% and HISS's by 11%) and by up to 1.3 in ZnO, though changes over 0.2 eV within a host all had the right sign. Ten widths in GaN were within 11% on average, but their order was unreliable.", "cross_sections": "Missed badly. 30 of 44 got a value. The 16 that release under three times their relaxation energy were off by a median factor of 10, and by up to 10⁵. The other 14 were off by a median factor of about 6,000, and by up to 10¹⁰ or more, nearly all too low, as were all 7 at attractive centres.", "barriers": "Missed. The cross-sections' own had a value for only 11, which missed by 0.02 eV on average, or as much as their size. Of the 16 classical barriers on the curves, 8 were under 0.1 eV, and the rest were 0.12 to 2.3 eV. So a high barrier or a small cross-section here doesn't show that the real capture is slow."}, "known_error": "A random sample, of 69 levels of 25 defects, was repeated in HSE06 in a cell about twice as large, at one k-point. In gaps over 2 eV the levels moved by 0.3% of the gap on average, the relaxation energies by 1.5% of their mean and the barriers by 5% of theirs. In narrower gaps those were 1.3%, 7% and 27%, the last mostly in a few cases. Cross-sections typically moved under twofold, but at worst by over 10⁵ (in Ge). By the later, fuller set of those repeats, about one in nine distances between the minima, and one in seven Huang–Rhys factors, moved by 10% or more. Searching 26 crossings in all coordinates changed their barriers by about 20% of their mean, and lowered 5 by over 0.1 eV. In a small cell, VASP's HSE06 repeated 172 sums of the two relaxation energies to 0.3% of their mean in the wider gaps, and to 0.5% in the narrower. In one more it ended in another electronic state, and was 55% higher. A barrier that rests on an extended curve is rough. Searching 61 defects again, with three times the random moves, found a lower state at 7 of their 183 stable charges (4%).", "definitions": "Q is the mass-weighted distance along the straight line from the higher charge's minimum (x = 0) to the lower's (x = 1). A charge's relaxation energy is its energy at the other's structure above its own minimum. Its phonon energy is from the cell's curvature along Q about that minimum, and its Huang–Rhys factor counts the phonons in its relaxation. A barrier on the curves is the least classical energy at which the two states meet, with the carrier at its band's edge. Tunnelling or a crossing off the line can make a real activation energy far lower, and a repulsive centre's field adds to it. Marcus's is (released − λ)²/4λ, for the mean relaxation energy λ, where the two are within twofold. A capture is inverted if it releases more than the final charge's relaxation energy. Light's energies are vertical ones, between the level and that band's edge. They're given where they lie in the gap and both charges keep the carrier on the defect, and don't show that it glows. A width is at half height, for a Gaussian. It takes one vibration along the line for all those in the cell, and so is narrower than they would give wherever soft and stiff ones both take part. A cross-section is for direct capture by many phonons alone, into one final structure, and is the coefficient over √(3kT/m), with the density-of-states mass. It leaves out capture through excited or hydrogen-like states, other vibrations, Auger capture and light, so a real one can be far larger. The carrier is taken to be in its band, though many oxides trap holes by themselves. A host's atom between the sites, with an empty site beside it, has sometimes just swung aside by about 1 Å, with its bonds whole. A small v is a vacancy.", "notes_with_values_in_HSE06_unless_they_name_another_method": ["In this host HSE06 traps a hole with no defect, about 0.11 eV from its band's edge. So a defect binds one only by as much as its level is deeper than that.", "Some of these results are doubtful; see the notes after them."], "band_gap_eV": {"HSE06": 5.72, "DD-r²SCAN": 6.58, "HISS": 6.58, "r²SCAN": 4.59}, "level_above_valence_band_eV": {"HSE06": 0.18, "DD-r²SCAN": 0.65, "HISS": 0.67}, "distance_between_the_minima_u½Å": {"HSE06": 3.1, "DD-r²SCAN": 3.31, "HISS": 3.46}, "longest_move_of_an_atom_Å": {"HSE06": 0.15, "DD-r²SCAN": 0.17, "HISS": 0.17}, "part_of_each_relaxation_energy_from_ions_beyond_the_cell_eV": 0.28, "states": [{"charge": 1, "net_spin_μB": 1, "structure_in_HSE06": "One Sn lies on a 7-fold site of Hf, with 7 O at 2.03 to 2.33 Å.", "relaxation_is_a_rough_one_from_an_extended_curve_in": "HSE06, DD-r²SCAN and HISS", "relaxation_energy_eV": {"HSE06": 0.9, "DD-r²SCAN": 1.17, "HISS": 1.29}, "phonon_energy_meV": {"HSE06": 25, "DD-r²SCAN": 27, "HISS": 27}, "Huang_Rhys_factor": {"HSE06": 28.0, "DD-r²SCAN": 37.0, "HISS": 40.0}}, {"charge": 0, "net_spin_μB": 0, "structure_in_HSE06": "One Sn lies on a 7-fold site of Hf, with 7 O at 2.03 to 2.39 Å.", "relaxation_energy_eV": {"HSE06": 1.21, "DD-r²SCAN": 1.33, "HISS": 1.43}, "phonon_energy_meV": {"HSE06": 29, "DD-r²SCAN": 29, "HISS": 29}, "Huang_Rhys_factor": {"HSE06": 35.0, "DD-r²SCAN": 39.0, "HISS": 43.0}}], "electron_capture": {"reaction": "Sn_Hf(+1) + e⁻ → Sn_Hf(0)", "centre": "attractive", "energy_released_eV": {"HSE06": 5.54, "DD-r²SCAN": 5.93, "HISS": 5.91}, "barrier_on_the_curves_eV": {"HSE06": "over 2.5", "DD-r²SCAN": "over 2.5", "HISS": "over 2.5"}, "Marcus's_barrier_eV": {"HSE06": "over 2.5", "DD-r²SCAN": "over 2.5", "HISS": "over 2.5"}, "emitted_light_eV": {"HSE06": 4.33, "DD-r²SCAN": 4.6, "HISS": 4.48}, "its_width_at_0_K_eV": {"HSE06": 0.54, "DD-r²SCAN": 0.55, "HISS": 0.56}, "doubts_on_the_cross_section": "In HSE06 the capture releases over three times its relaxation energy, where one vibration gives far too little, and other routes usually take over. An attractive centre often captures much faster through its hydrogen-like states.", "direct_multiphonon_cross_section_at_300_K_cm²": {"HSE06": "under 1e-24", "DD-r²SCAN": "under 1e-24", "HISS": "under 1e-24"}, "in_HSE06": {"coupling_eV_per_u½Å": 0.012, "coupling_taken_at": "Sn_Hf(+1)", "Sommerfeld_factor_at_300_K": 10.0}}, "hole_capture": {"reaction": "Sn_Hf(0) + h⁺ → Sn_Hf(+1)", "centre": "neutral", "energy_released_eV": {"HSE06": 0.18, "DD-r²SCAN": 0.65, "HISS": 0.67}, "barrier_rests_on_an_extended_curve_in": "HSE06 and DD-r²SCAN", "barrier_on_the_curves_eV": {"DD-r²SCAN": 0.06, "HISS": 0.09}, "Marcus's_barrier_eV": {"HSE06": 0.18, "DD-r²SCAN": 0.07, "HISS": 0.09}, "absorbed_light_that_frees_the_carrier_eV": {"HSE06": 1.39, "DD-r²SCAN": 1.98, "HISS": 2.1}, "doubts_on_the_cross_section": "A value over 1.4e-14 cm² passes what s-wave scattering allows at 300 K, so it only shows that the capture is very fast.", "direct_multiphonon_cross_section_at_300_K_cm²": {"HSE06": 4.1e-16, "DD-r²SCAN": 1.9e-14, "HISS": 8e-15}, "its_range_among_the_hybrids_in_decades": 1.7, "in_HSE06": {"coupling_eV_per_u½Å": 0.071, "coupling_taken_at": "Sn_Hf(+1)", "Sommerfeld_factor_at_300_K": 1.0, "coefficient_at_300_K_cm³_per_s": 2.7e-09, "cross_section_cm²": {"150 K": 2.6e-17, "450 K": 1.4e-15}, "its_activation_energy_near_300_K_eV": 0.09}}, "agreement_between_methods": {"the_level_lies": {"in the gap's lower half": "HSE06, DD-r²SCAN and HISS"}, "the_lower_barrier_on_the_curves_is": {"the hole's": "HSE06, DD-r²SCAN and HISS"}, "the_electron's_capture_is": {"inverted": "HSE06, DD-r²SCAN and HISS"}, "the_hole's_capture_is": {"not inverted": "HSE06, DD-r²SCAN and HISS"}, "range_of_λ_among_the_hybrids_as_percent_of_its_mean": 25}, "atoms_in_HSE06": {"orbital_that_takes_the_carrier": "By Löwdin's projections at x = 0.5 and one k-point, which can make like atoms differ, it has 51% on O6 (mostly p), 10% on O8 (mostly p), 7% on O9 (mostly p) and 5% on O3 (mostly p), and 8% on the half of the atoms that is furthest from the defect.", "bonds_and_near_distances_that_change_most_Å_from_+1_to_0": ["O6–Sn1 2.159 → 2.040", "Hf2–O6 2.177 → 2.065", "Hf1–O6 2.242 → 2.132", "Hf2–O10 2.172 → 2.259", "Hf2–O11 2.082 → 2.169", "O4–Sn1 2.114 → 2.195"], "columns": "atom | place at x = 0, in Å from the defect's middle | move to x = 1, in Å | moments at x = 0 and 1, in μB | Bader charges likewise", "nearest_atoms": ["Sn1 | 0.00 0.00 0.00 | -0.08 0.08 0.02 | 0.01 0.00 | 2.63 2.62", "O1 | -1.78 -0.95 -0.19 | -0.01 -0.03 -0.03 | 0.02 0.00 | -1.33 -1.35", "O2 | 0.62 -1.34 1.45 | -0.02 0.04 0.00 | 0.00 0.00 | -1.37 -1.38", "O3 | -0.82 0.82 -1.75 | 0.01 -0.05 -0.08 | 0.04 0.00 | -1.33 -1.35", "O4 | 1.04 -1.45 -1.14 | -0.01 0.01 0.01 | 0.00 0.00 | -1.39 -1.39", "O5 | 1.51 1.19 -0.88 | -0.02 0.01 0.01 | 0.00 0.00 | -1.39 -1.39", "O6 | -1.29 1.53 0.81 | 0.09 0.07 -0.02 | 0.74 0.00 | -0.85 -1.35", "O7 | 1.04 1.18 1.71 | 0.08 0.02 0.04 | 0.00 0.00 | -1.39 -1.39", "Hf1 | -0.45 2.32 2.74 | -0.02 -0.06 -0.05 | 0.00 0.00 | 2.77 2.77", "O8 | -1.65 0.78 3.33 | -0.01 -0.01 0.08 | 0.08 0.00 | -1.32 -1.36", "Hf2 | -3.06 2.75 0.50 | 0.14 -0.06 0.01 | 0.00 0.00 | 2.76 2.77", "O9 | -1.73 4.11 -0.23 | -0.03 0.10 0.01 | 0.05 0.00 | -1.34 -1.36", "O10 | -4.09 3.77 -1.12 | 0.02 -0.02 -0.01 | 0.00 0.00 | -1.41 -1.41", "O11 | -4.54 3.84 1.49 | 0.04 -0.03 -0.01 | 0.00 0.00 | -1.40 -1.41"]}, "curves_in_HSE06": {"columns": "x | Q in u½Å | the cell's energy in eV above its own minimum, of Sn_Hf(+1) | of Sn_Hf(0). Brackets mark a point that the curve leaves out, as one charge's electrons are changing their state there or before it, and a dash one that wasn't obtained.", "points": ["-1.78 | -5.52 | 2.601 | 6.718", "-1.31 | -4.07 | 1.402 | 4.732", "-0.87 | -2.71 | 0.608 | 3.148", "-0.46 | -1.44 | 0.166 | 1.949", "0.00 | 0.00 | 0.000 | 0.927", "0.25 | 0.78 | 0.042 | 0.527", "0.50 | 1.55 | 0.148 | 0.236", "0.75 | 2.33 | (0.231) | 0.060", "1.00 | 3.10 | (0.225) | 0.000", "1.38 | 4.29 | (0.357) | 0.145", "1.78 | 5.52 | (0.790) | 0.606", "2.18 | 6.75 | (1.558) | 1.407", "2.59 | 8.03 | (2.722) | 2.608"]}, "host_crystal": {"primitive_cell_Å": ["5.1136 0.0000 -0.0068", "0.0000 5.1816 0.0000", "-0.8647 0.0000 5.2237"], "supercell_matrix": [[-1, 2, -1], [1, 2, 1], [2, -1, -1]], "nearest_image_Å": 12.4, "means_over_directions_in_r²SCAN": {"optical_permittivity": 4.55, "static_permittivity": 17.6, "mean_longitudinal_optical_phonon_meV": 83}, "masses_of_one_band_and_valley_in_HSE06": {"electron": {"density_of_states": 1.6, "harmonic_mean": 1.3}, "hole": {"density_of_states": 3.1, "harmonic_mean": 2.7}}}, "notes_on_the_results": {"notes_with_values_in_HSE06_unless_they_name_another_method": ["In r²SCAN a carrier spread over the cell on relaxing, so there are no values.", "With no defect, this host traps two holes in HSE06 as an O–O bond, and this level is little deeper than that, if at all. "]}, "run_times": ["HSE06 relaxation and search for lower electronic states in our DFT code, 3 runs (144 atoms): 28 to 39 s each on one H200.", "HSE06 in our DFT code: both charges' relaxations, the points of both curves, and the searches for lower electronic states (144 atoms): 285 s on one H200.", "HSE06 relaxation of the perfect supercell, and band edges in the primitive cell, in our DFT code (144 atoms): 19 s on one H200.", "HSE06 electron–phonon couplings with the band edges in our DFT code (144 atoms): 126 s on one H100.", "DD-r²SCAN in our DFT code: both charges' relaxations, the points of both curves, and the searches for lower electronic states (144 atoms): 335 s on one H200.", "DD-r²SCAN relaxation of the perfect supercell, and band edges in the primitive cell, in our DFT code (144 atoms): 17 s on one H200.", "HISS in our DFT code: both charges' relaxations, the points of both curves, and the searches for lower electronic states (144 atoms): 327 s on one H200.", "HISS relaxation of the perfect supercell, and band edges in the primitive cell, in our DFT code (144 atoms): 49 s on one H200.", "r²SCAN in our DFT code: both charges' relaxations, the points of both curves, and the searches for lower electronic states (144 atoms): 752 s on 32 vCPUs (AMD EPYC).", "r²SCAN relaxation of the perfect supercell, and band edges in the primitive cell, in our DFT code (144 atoms): 20 s on 32 vCPUs (AMD EPYC)."]}